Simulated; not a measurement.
{"what": "One Xe atom of 6.8 eV hits bare Pt(111), at 30° from the normal, as an ion from a plasma would", "aimed_at": "point 6 of an evenly scattered sequence, travelling at 107° from the x axis", "series": "Other records change one of the energy, the projectile, the angle, the aim and the surface.", "method": "Born–Oppenheimer dynamics on r²SCAN forces from plane-wave PAW DFT in VASP, at a cutoff of 400 eV, with the PAW files Pt and Xe_GW, the Γ point, Gaussian smearing of 0.2 eV and no dipole correction. Our script moved the atoms by velocity Verlet, with a varying time step. The slab was relaxed in r²SCAN, to forces of 0.02 eV/Å, and starts at rest, with no thermal or zero-point motion. The Xe arrives as a neutral atom with 6.8 eV far from the surface, and stands for an ion that has been neutralised on its way in. The atoms at the slab's back are on weak springs, with friction and a mass of at least 16 daltons, so that they take up the shock as a deep solid would. Atoms over 5.5 Å to the side of the first contact have a weaker friction, which takes up what would have spread sideways, unless the projectile has touched them or they're off their sites. Spin-polarised states are tried as atoms come loose, but only for H and for those with two or more unpaired electrons when free, and not always for fast ones, which can be taken out from 1 Å beyond a bond's length. If a trial's state is lower, and the atom or group that gains the moment is loose, that gets the difference back as motion, having been pulled back by too high a state. Otherwise the difference is lost. Whatever comes clear of the slab is taken out of the cell, and its energy is corrected for the rest of its way by calculating it and the slab apart. The run ends 60 fs after the last atom had 1 eV or was on its way out, or at a limit of time or steps. It goes on for up to 510 fs after the hardest collision while a halogen, or a projectile heavier than He, is driven in and most of the energy is potential, since it may then rebound. If a bond has changed, an atom other than H is over 2 Å from its place, or the slab has gained or lost an atom, it's then relaxed with its back held, which is a sudden quench.", "surface": "The slab was cut from the bulk crystal, with 5 atomic layers. The lowest 2 are held at the bulk's places. For this impact it was repeated sideways, to 2.33 times the area. The cell is Pt₁₄₀, over 187 Å², and 9.0 Å thick. Here only 28 atoms count as its back, and the rest are free.", "known_errors": "This is one trajectory, and no yield or mean. The first collision changes smoothly with the aim and the energy, but what leaves and what damage stays can change wholly with a shift of a few tenths of an Å, as a real surface's vibrations would bring. The surface is undamaged, where one under a plasma is soon disordered. The electrons stay in their ground state, so an ion's neutralisation energy and any heating of the electrons are left out. The usual cells' sizes and frictions were tested with the learned potential NEP89 and a ZBL repulsion, on 780 impacts of Ar at 25 to 75 eV on 13 surfaces, against cells of about 800 to 1,500 atoms, which for the amorphous ones were wider but no deeper. The projectile's fate was the same in 97%, and the energy that it kept differed by a mean 0.4% of the impact's. Where either cell lost an atom off its top, both lost as many in about 70%. The counts of broken bonds differed by 28% of their mean. In r²SCAN this method passed our check against measured scattering and trapping of noble gases on Pt and W, which doesn't test damage or sputtering. For Xe of 4 to 14 eV on Pt(111), the 89 of 96 trajectories that left at the measured angles lost a mean 47% of their energy, against 53% measured at 800 K (Rettner, Barker and Bethune, Phys. Rev. Lett. 67, 2183 (1991), read off a later replot). Their mean error was 11% of the loss, and 34% of its larger changes, of which 94% had the right sign. That met the mark that we had set beforehand. Of He atoms of 8, 15 and 25 eV on W(100), in a narrower cell of 64 atoms with the c(2×2) reconstruction, 0 of 32, 4 of 32, 9 of 32 weren't reflected, which a thin slab and a short run overstate, against 1%, 6%, 20% measured (van Gorkum and Kornelsen, Radiat. Eff. 52, 25 (1980)). That met the mark that we had set beforehand.", "depths": "Depths count down from the host's top, which is the highest atom of its own elements in the slab at rest, outside any loose molecule, and are negative above that. Bonds are judged by distance.", "first_atoms_near_the_line_of_flight_in_r²SCAN": [{"atom": "Pt", "depth_Å": 0.0, "off_the_line_by_Å": 1.24, "bonded_to": "9 Pt", "its_shortest_bond_Å": 2.77, "Bader_charge_e": -0.05}, {"atom": "Pt", "depth_Å": 0.0, "off_the_line_by_Å": 1.32, "bonded_to": "9 Pt", "its_shortest_bond_Å": 2.77, "Bader_charge_e": -0.05}, {"atom": "Pt", "depth_Å": 0.0, "off_the_line_by_Å": 1.98, "bonded_to": "9 Pt", "its_shortest_bond_Å": 2.77, "Bader_charge_e": -0.05}, {"atom": "Pt", "depth_Å": 2.33, "off_the_line_by_Å": 1.12, "bonded_to": "12 Pt", "its_shortest_bond_Å": 2.77, "Bader_charge_e": 0.04}], "outcome_in_r²SCAN": "The Xe is reflected, and keeps 3.37 eV (49.5% of its energy). Nothing else leaves within 403 fs. No bond is left broken or new.", "the_trajectory_in_r²SCAN": {"fs": 403, "steps": 77, "the_projectile's_greatest_depth_Å": -1.95, "its_closest_approaches_Å": {"Pt": 2.11}, "what_came_clear": [{"what": "Xe", "through": "the top", "clear_after_fs": 343, "kinetic_energy_far_away_eV": 3.37, "degrees_from_the_normal": 58, "turned_by_degrees": 92, "cost_of_the_rest_of_its_way_when_taken_out_eV": 0.04}], "greatest_kinetic_energy_of_one_of_the_slab's_atoms_eV": {"Pt": {"in_the_trajectory": 2.19, "from_a_head-on_collision_of_two_free_atoms": 6.54}}, "where_the_energy_is_at_the_end_eV": {"the_motion_of_all_that_left": 3.37, "the_motion_of_all_that_stayed": 1.37, "potential_energy": 1.42, "taken_up_by_friction": 0.65, "lost_by_the_total's_error": 0.0}, "some_steps": {"columns": ["fs", "the projectile's depth, Å", "its kinetic energy, eV", "its nearest atom, Å", "the slab's kinetic energy, eV", "the potential energy, eV"], "rows": [[1.3, -4.32, 6.86, "Pt 4.45", 0.0, -0.06], [24.0, -3.69, 6.91, "Pt 3.76", 0.0, -0.11], [44.4, -3.13, 6.92, "Pt 3.15", 0.0, -0.12], [64.9, -2.57, 6.56, "Pt 2.56", 0.0, 0.23], [87.6, -2.05, 3.34, "Pt 2.12", 0.45, 3.03], [93.0, -1.99, 2.61, "Pt 2.11", 0.97, 3.24], [122.3, -2.02, 2.84, "Pt 2.70", 2.03, 1.93], [152.3, -2.27, 3.22, "Pt 2.76", 1.38, 2.21], [210.4, -2.94, 3.51, "Pt 3.20", 1.24, 2.01], [239.1, -3.3, 3.49, "Pt 3.59", 1.41, 1.83], [267.8, -3.66, 3.47, "Pt 4.02", 1.42, 1.79], [325.5, -4.36, 3.42, "Pt 4.61", 1.65, 1.44], [366.9, null, null, null, 1.55, 1.38]]}}, "the_hardest_collision": {"about": "The step with the greatest force on the projectile, before anything had left. Its potential energy counts from the slab at rest and the projectile far away, and is a single point in each method on r²SCAN's structures. ", "fs": 93.0, "depth_Å": -1.99, "nearest_atom": "Pt", "distance_Å": 2.11, "r²SCAN_force_eV_per_Å": 14.3, "the_projectile's_kinetic_energy_eV": 2.61, "potential_energy_eV": {"r²SCAN": 3.24, "r²SCAN+rVV10": 2.92, "PBEsol": 2.76, "RPBE": 4.04}, "the_methods'_spread": "1.28 eV, which is 19% of the impact's energy"}, "starting_structure": {"about": "36 atoms at and beneath the first contact, relaxed in r²SCAN. All places are in Cartesian Å, with x and y from the aim, and z from the host's top. The line of flight crosses x = y = 0 at z = 2.00.", "cell": [[14.422, 2.776, 0.0], [-9.615, 11.102, 0.0], [0.0, 0.0, 23.0]], "atoms": ["Pt 0.06 -0.27 0.00", "Pt 0.06 -3.05 0.00", "Pt 2.47 -1.66 0.00", "Pt -2.34 1.11 0.00", "Pt 2.47 -4.44 0.00", "Pt 2.47 3.89 0.00", "Pt -2.34 3.89 0.00", "Pt -4.74 -3.05 0.00", "Pt 4.87 2.50 0.00", "Pt -2.34 -1.66 0.00", "Pt 2.47 1.11 0.00", "Pt 0.06 2.50 0.00", "Pt -2.34 -4.44 0.00", "Pt 4.87 -0.27 0.00", "Pt -4.74 -0.28 0.00", "Pt 0.06 -5.83 0.00", "Pt 4.87 -3.05 0.00", "Pt -0.74 -1.66 -2.33", "Pt 1.67 -0.27 -2.33", "Pt -0.74 1.12 -2.33", "Pt 1.67 -3.05 -2.33", "Pt -3.14 -0.27 -2.33", "Pt 1.67 2.50 -2.33", "Pt -0.74 -4.44 -2.33", "Pt 4.07 -1.66 -2.33", "Pt -3.14 -3.05 -2.33", "Pt 4.07 1.12 -2.33", "Pt -3.14 2.50 -2.33", "Pt -0.74 3.89 -2.33", "Pt 1.67 -5.82 -2.33", "Pt 4.07 -4.43 -2.33", "Pt 0.87 -1.66 -4.62", "Pt -1.54 -0.27 -4.62", "Pt 0.87 1.12 -4.62", "Pt -1.54 -3.04 -4.63", "Pt 3.27 -0.27 -4.62"]}, "run_times": ["r²SCAN relaxation in VASP (140 atoms): 4,048 s on 32 vCPUs (AMD EPYC).", "single points of a free atom or molecule in VASP, in several spin states (r²SCAN) (1 atoms): 139 s on 16 vCPUs (AMD EPYC).", "a leg of a r²SCAN trajectory in VASP, 2 runs (141 atoms): 4,742 to 12,270 s each on 32 vCPUs (AMD EPYC).", "single points in VASP (r²SCAN, r²SCAN+rVV10, PBEsol, RPBE), 2 runs (140 to 141 atoms): 1,139 to 1,149 s each on 32 vCPUs (AMD EPYC, Intel Xeon).", "single points of a free atom or molecule in VASP, in several spin states (r²SCAN, r²SCAN+rVV10, PBEsol, RPBE) (1 atoms): 111 s on 16 vCPUs (AMD EPYC).", "r²SCAN single point in VASP, with Bader's charges by critic2 (140 atoms): 1,088 s on 32 vCPUs (Intel Xeon)."]}